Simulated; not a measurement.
{"formula": "BiSCl", "space_group": "Pnma", "property": "relaxed structure and ground state", "method": {"name": "r²SCAN", "program": "ABINIT 10.8.3", "in_general": "The crystal is relaxed with density functional theory in ABINIT, a plane-wave PAW code, using r²SCAN, a meta-GGA functional, with spin. DFT starts from a learned potential's guess (PET-MAD or PET-OMat) where that lies near the starting structure, and from the starting structure too where the guess goes far. A few collinear magnetic orders are tried wherever a moment survives, and the relaxation keeps the starting symmetry unless such an order lowers it. All this is at 0 K, for perfectly ordered crystals, without zero-point energy, spin–orbit coupling, a Hubbard U or long-range dispersion forces. ABINIT's PAW files are the JTH set, which was made with PBE.", "caveats": ["Spin–orbit coupling, which is left out, may narrow this gap. In our tests on 266 insulators with bismuth, pooled over methods from PBE and r²SCAN to hybrids and G₀W₀, it took 0.45 eV off the gap in the median, and up to 1.7."]}, "structure": {"cell": {"a": 7.937, "b": 4.012, "c": 10.18}, "sites": [["Bi", "4c", 0.1298, 0.25, 0.1342], ["S", "4c", 0.3222, 0.25, 0.4565], ["Cl", "4c", 0.0234, 0.25, 0.6977]], "relaxed_in": "r²SCAN", "starting_structure": "a measured one from the Crystallography Open Database", "before_relaxation": {"space_group": "Pnma", "cell": {"a": 7.751, "b": 3.995, "c": 9.992}, "sites": [["Bi", "4c", 0.1397, 0.25, 0.1323], ["S", "4c", 0.3214, 0.25, 0.4514], ["Cl", "4c", 0.0194, 0.25, 0.6927]]}}, "values": {"volume_Å3_per_atom": 27.01, "density_g_per_cm3": 5.67, "formation_energy_eV_per_atom": -0.784, "band_gap_eV": 2.23, "least_direct_gap_eV": 2.32, "magnetic_order": "none"}, "measured": ["Measured at an unlisted temperature: a = 7.751 Å, b = 3.995 Å and c = 9.992 Å (Voutsas and Rentzeperis, Zeitschrift für Kristallographie 152, 109, 1980; COD 8103601). The relaxed volume is 4.8% larger. In the measured cell, the relaxed fractional coordinates put every atom within 0.08 Å of its measured place."], "notes_on_the_results": {"notes": ["Relaxed BiSCl: space group Pnma, 12 atoms in the primitive cell, 27.01 Å³ per atom, 5.67 g/cm³", "Neighbours: Bi has 3 S (1 at 2.61 and 2 at 2.73 Å) and 4 Cl (2 at 2.90 and 2 at 3.47 Å). S has 3 Bi (1 at 2.61 and 2 at 2.73 Å). Cl has 4 Bi (2 at 2.90 and 2 at 3.47 Å, the nearest two 87° apart). The shortest Bi–Bi distance is 3.97 Å.", "The strongest bonds, judged by their lengths, form chains, and the shortest contact between those is S–Cl at 3.41 Å.", "Formation energy: −0.784 eV per atom, from rhombohedral Bi (space group R-3m), orthorhombic S₈ (space group Fddd) and Cl₂ molecules.", "Magnetism: no moments survive from a start with parallel spins.", "Band gap (r²SCAN): 2.23 eV, indirect, from a point near k = (0, 0.17, 0) to Γ. At their nearest, the two edges' k-points lie 0.26 Å⁻¹ apart. The least direct gap is 2.32 eV, at Γ. Spin–orbit coupling, which is left out, may narrow this gap. In our tests on 266 insulators with bismuth, pooled over methods from PBE and r²SCAN to hybrids and G₀W₀, it took 0.45 eV off the gap in the median, and up to 1.7. Here k is in the reciprocal axes of the conventional cell."]}, "run_times": {"this_calculation": ["ABINIT, r²SCAN single point (12 atoms, 16 k-points, spin-polarised, light settings): 4.2 min on 16 vCPUs (Intel Xeon).", "The learned potential PET-OMat, finite-difference Hessian to precondition DFT's relaxation, 2 runs (12 atoms): 12 to 13 s each on 4 vCPUs (AMD EPYC).", "ABINIT, r²SCAN relaxation, 2 runs (12 atoms): 17 min (16 k-points, 7 steps) and 18 min (72 k-points, 3 steps) on 16 vCPUs (Intel Xeon).", "ABINIT, r²SCAN single point with band energies (12 atoms, 36 k-points, bands at 89 k-points): 5.4 min on 16 vCPUs (Intel Xeon).", "Together these used 12 vCPU-hours."]}}